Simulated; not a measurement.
{"formula": "Lu2Ni3B6", "space_group": "Cmmm", "property": "magnetic ground state among collinear orders", "method": {"name": "r²SCAN", "program": "dft", "known_error": "On metals of V to Ni other than oxides and halides in our tests, it told rightly whether a magnet has a net moment or is an antiferromagnet in 82 of 96, made strong magnets' net moments 14% too large on average, and gave moments to 13 of 22 that have no magnetic order. Its competing phases and elements may have used one too. Put on one zero, their energies agreed within 0.13 meV per atom in nine of ten, but about one magnetic run in fifty ended in another state."}, "notes": ["The moments are spins alone, and a site's is that within a sphere whose radius is about 0.4 of its atom's shortest bond.", "A label such as Ni1 counts that element's sites, in the structure's order.", "The polarisation is averaged over about 0.1 eV.", "Moments that are too large can reverse the polarisation's sign, as they do in iron.", "In our tests r²SCAN made most magnetic metals' net moments too large, a few by over half. A weak moment can be several times too large, and even a large one may not be real."], "caution": "Some of these results are doubtful; see the notes after them.", "values": {"magnetic_order": "ferromagnetic", "kind_of_order_is_decided_in_this_method": false, "net_moment_μB_per_formula_unit": 0.44, "magnetisation_T": 0.046, "site_moments_μB": {"Ni1": 0.23, "Ni2": 0.09}, "spin_polarisation_at_fermi_level_percent": 10, "list_of_orders": [{"order": "parallel spins", "energy_meV_per_magnetic_atom": 0}, {"order": "spins opposed in half of the Ni1–Ni1 pairs at 5.72 Å", "energy_meV_per_magnetic_atom": 3.3}, {"order": "no moments", "energy_meV_per_magnetic_atom": 7.3}]}, "structure": {"cell": {"a": 7.598, "b": 8.557, "c": 3.401}, "sites": [["Lu", "4i", 0, 0.2239, 0], ["Ni", "2c", 0.5, 0, 0.5], ["Ni", "4g", 0.2737, 0, 0], ["B", "4h", 0.1125, 0, 0.5], ["B", "8q", 0.2331, 0.3497, 0.5]], "relaxed_in": "r²SCAN", "starting_structure": "a measured one from the Crystallography Open Database"}, "ground_state": {"method": "r²SCAN", "program": "dft", "energy_above_hull_meV_per_atom": 0}, "notes_on_the_results": {"notes": ["By their coarse meshes of k-points, the list's energies can be several meV off.", "The magnetic order is undecided, since the lowest states are too close to rank with confidence. One of them has opposed spins and no net moment, and the values are for another. DFT often gives a metal weak moments that the real one lacks, so this one's may not be real.", "This is the lowest state found from eight collinear starts. The list's distances and energies, per magnetic atom, are from rougher runs with fewer k-points, on the structure relaxed from parallel spins. With the two compared states relaxed and with the full k-points, the best other state lies 1.4 meV per magnetic atom higher. The atoms that count as magnetic here are 1/3 of the Ni."]}}